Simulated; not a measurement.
{"formula": "ScAuSi", "space_group": "P2_1/m", "property": "electric field gradients and quadrupole couplings", "method": {"name": "r²SCAN", "program": "dft", "known_error": "These runs use's own PAW data, which differ from the ground state's."}, "notes": ["The gradients are for atoms at rest. Vzz is the tensor's principal value of largest size. A coupling is the size of eQVzz/h, for the isotope's tabulated quadrupole moment Q (Stone, IAEA, INDC(NDS)-0833, 2021). A site's number counts its element's sites in the structure's order.", "Spin–orbit coupling is left out, which can move the gradients at and beside Au. In our tests it moved some heavy elements' by next to nothing, and Bi's in Bi₂Se₃ by over half."], "caution": "Some of these results are doubtful; see the notes after them.", "values": {"sites": {"Sc1": {"Vzz_1e21_V_per_m2": -0.68, "asymmetry": 0.69, "isotope": "45Sc", "quadrupole_coupling_size_MHz": 3.61, "highest_NQR_line_MHz": 0.736}, "Sc2": {"Vzz_1e21_V_per_m2": -0.81, "asymmetry": 0.84, "isotope": "45Sc", "quadrupole_coupling_size_MHz": 4.31, "highest_NQR_line_MHz": 0.853}, "Sc3": {"Vzz_1e21_V_per_m2": -1.09, "asymmetry": 0.51, "isotope": "45Sc", "quadrupole_coupling_size_MHz": 5.8, "highest_NQR_line_MHz": 1.21}, "Au1": {"Vzz_1e21_V_per_m2": -6.98, "asymmetry": 0.55, "Vzz_axis": "towards a neighbouring Si", "isotope": "197Au", "quadrupole_coupling_size_MHz": 92.4, "highest_NQR_line_MHz": 48.5}, "Au2": {"Vzz_1e21_V_per_m2": -13.4, "asymmetry": 0.87, "Vzz_axis": "at 32° to its shortest bond (to Si)", "isotope": "197Au", "quadrupole_coupling_size_MHz": 177, "highest_NQR_line_MHz": 98.8}, "Au3": {"Vzz_1e21_V_per_m2": 4.52, "asymmetry": 0.03, "Vzz_axis": "at 43° to its shortest bond (to Si)", "isotope": "197Au", "quadrupole_coupling_size_MHz": 59.8, "highest_NQR_line_MHz": 29.9}, "Si1": {"Vzz_1e21_V_per_m2": -3.63, "asymmetry": 0.6}, "Si2": {"Vzz_1e21_V_per_m2": -3.59, "asymmetry": 0.16}, "Si3": {"Vzz_1e21_V_per_m2": 3.1, "asymmetry": 0.61}}}, "structure": {"cell": {"a": 6.729, "b": 4.035, "c": 11.495, "beta": 90.5}, "sites": [["Sc", "2e", 0.0186, 0.25, 0.2074], ["Sc", "2e", 0.5237, 0.25, 0.1211], ["Sc", "2e", 0.6558, 0.25, 0.4193], ["Au", "2e", 0.0122, 0.25, 0.5934], ["Au", "2e", 0.1578, 0.25, 0.9568], ["Au", "2e", 0.6339, 0.25, 0.7085], ["Si", "2e", 0.2506, 0.25, 0.4146], ["Si", "2e", 0.2699, 0.25, 0.7503], ["Si", "2e", 0.7579, 0.25, 0.9179]], "relaxed_in": "r²SCAN", "starting_structure": "a calculated one from the Open Quantum Materials Database"}, "ground_state": {"method": "r²SCAN", "program": "dft", "energy_above_hull_meV_per_atom": 12, "magnetic_order": "none"}, "notes_on_the_results": {"notes": ["By Löwdin's projections in the DFT code, Au1's d orbitals hold 9.57 electrons, and dxy + dx²−y² − (dxz + dyz)/2 − dz² is +0.03, with z along the axis of Vzz; Au2's d orbitals hold 9.55 electrons, and dxy + dx²−y² − (dxz + dyz)/2 − dz² is +0.06, with z along the axis of Vzz; Au3's d orbitals hold 9.54 electrons, and dxy + dx²−y² − (dxz + dyz)/2 − dz² is +0.02, with z along the axis of Vzz. These counts move charge from anions to cations, so they compare only between sites with like neighbours, and to about 0.03 electron. A positive imbalance makes Vzz more positive, but uneven p orbitals, which aren't counted, often outweigh it.", "The gradient at Au1, Au2 and Au3 is less sure than the known error says. Those of linear gold(I) were 11 to 38% too small, and those of square-planar gold(III) up to 1.9 mm/s off, most of all where the measured one is near zero.", "At Sc1, Sc2, Sc3, Si1, Si2 and Si3, a coarser mesh of k-points may change the gradient by up to a quarter, or by 0.04 × 10²¹ V/m² where it is small.", "Where the asymmetry is near 1, Vzz's sign and axis say little.", "The remaining notes are on the crystal's structure and ground state.", "The crystal lies 12 meV per atom above another structure of this formula, a measured one (COD 1510292) in space group P-6m2."]}, "run_times": {"this_property": ["r²SCAN single point with electric field gradients (18 atoms, 616 k-points): 49 s on 16 vCPUs (Intel Xeon).", "r²SCAN single point with electric field gradients on a coarser k-mesh as a check (18 atoms, 288 k-points): 2.7 min on 4 vCPUs (Intel Xeon).", "r²SCAN single point (18 atoms, 288 k-points): 48 s on 16 vCPUs (Intel Xeon).", "Together these used 37 vCPU-minutes."]}}